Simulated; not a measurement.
{"material": "amorphous Al₀.₅Ga₀.₅O₀.₉₁N₀.₃₉ on monolayer WS₂", "family": "amorphous insulators on monolayer channels", "design": {"channel": "WS2", "host": "Al", "guest": "Ga", "share": 0.5, "nitrogen": 0.3}, "what": "one cell of amorphous Al₀.₅Ga₀.₅O₀.₉₁N₀.₃₉", "formula": "Al28Ga28N22O51", "method": "Quenched from the melt with the learned potential PET-MAD, which also gave the vibrations, and relaxed with its cell in r²SCAN (our DFT code). The gap with vibrations is from one snapshot, so its difference from the gap at rest is noisy. A gap is at Γ. It passes over one filled level for every 20 anions, and up to as many empty ones that are spread over fewer than ten atoms. The optical permittivity is from r²SCAN in VASP.", "check_against_measurements": {"summary": "This method failed its check, against 20 barriers for holes by photoemission on MoS₂ and WS₂ of one or more layers. A change of insulator was 1.31 eV off (root mean square), where 0.5 was allowed and predicting no change gives 1.28. The values were 1.0 eV off, and the worst, one each of TiO₂ and ZnO, 2.5 eV. Three changes of channel on silica were 0.95 eV off, against 0.57. Six conduction edges by internal photoemission were from 0.4 eV too low to 1.4 eV too high. These figures are from before hydrogen was tethered to the anions in the melt. The channel's gap, which the barrier for electrons subtracts, is unchecked, as are the density, the permittivity and the bonds.", "properties": {}}, "caveats": ["By our own rule, a cell is partly crystallised if its cations' strongest Bragg peak is over half a perfect crystal's. Glassy ones have 0.15 to 0.4 of it, and some lie between.", "The hybrid's gaps of these glasses can miss those of real films by about 2 eV either way. Silica's is 9.9 eV against a measured 8.9 (Afanas'ev and Stesmans, 2000)."], "quench_ps": 14.4, "partly_crystallised": false, "density_g_cm3": 3.915, "optical_permittivity_zz": 3.469, "gap_ev": {"r2scan": 2.384, "hse06": 3.312, "dielectric_dependent_pbe0": 4.374, "dielectric_dependent_pbe0_with_vibrations": 4.294}, "cations": {"Al": {"anions_around": 4.214, "median_bond_angstrom": 1.8}, "Ga": {"anions_around": 4.036, "median_bond_angstrom": 1.918}}, "largest_force_left_ev_angstrom": 0.028, "structure_from_learned_potential": {"lattice_angstrom": [[11.776, 0.0, 0.0], [0.0, 11.776, 0.0], [0.0, 0.0, 11.776]], "sites_fractional": [["O", 0.0726, 0.3761, 0.3519], ["O", 0.4288, 0.7436, 0.6388], ["O", 0.7465, 0.1634, 0.8788], ["O", 0.3777, 0.5114, 0.6931], ["Al", 0.9437, 0.7469, 0.4546], ["O", 0.3512, 0.1513, 0.6813], ["O", 0.4997, 0.1408, 0.3376], ["Ga", 0.2152, 0.1029, 0.3105], ["O", 0.1018, 0.3205, 0.9956], ["Al", 0.3836, 0.7709, 0.9965], ["Ga", 0.1831, 0.6671, 0.3848], ["Ga", 0.328, 0.4634, 0.462], ["Ga", 0.9723, 0.4177, 0.9515], ["Al", 0.9942, 0.825, 0.9725], ["Al", 0.832, 0.6544, 0.9605], ["Al", 0.8085, 0.2794, 0.8111], ["N", 0.9643, 0.586, 0.908], ["O", 0.0832, 0.9816, 0.6743], ["Al", 0.2902, 0.5979, 0.1898], ["Al", 0.9631, 0.9028, 0.738], ["O", 0.9194, 0.7387, 0.3096], ["O", 0.8129, 0.4349, 0.2766], ["O", 0.72, 0.0384, 0.3156], ["N", 0.158, 0.1329, 0.4662], ["Al", 0.9658, 0.6128, 0.7494], ["Ga", 0.7437, 0.7282, 0.3534], ["O", 0.6212, 0.5896, 0.656], ["Ga", 0.5962, 0.3547, 0.1681], ["O", 0.9966, 0.7538, 0.6972], ["O", 0.5859, 0.3605, 0.3277], ["N", 0.3664, 0.3117, 0.467], ["Al", 0.6979, 0.5378, 0.7757], ["O", 0.3033, 0.6599, 0.0528], ["O", 0.4364, 0.6067, 0.2299], ["Ga", 0.06, 0.4749, 0.4862], ["Ga", 0.0311, 0.2337, 0.4266], ["O", 0.743, 0.8254, 0.2207], ["N", 0.1915, 0.1105, 0.8874], ["N", 0.3471, 0.3154, 0.9042], ["O", 0.4362, 0.9641, 0.5306], ["Al", 0.067, 0.0072, 0.5261], ["Ga", 0.4538, 0.9857, 0.3684], ["O", 0.2539, 0.8013, 0.8936], ["O", 0.5823, 0.2883, 0.9939], ["N", 0.6398, 0.0111, 0.0608], ["O", 0.4488, 0.7417, 0.8606], ["Al", 0.1205, 0.7471, 0.5891], ["O", 0.7711, 0.2325, 0.6733], ["Ga", 0.5742, 0.6225, 0.1532], ["N", 0.2508, 0.5284, 0.3333], ["N", 0.7957, 0.7278, 0.5004], ["O", 0.8297, 0.5716, 0.6995], ["Ga", 0.0043, 0.0557, 0.1443], ["O", 0.397, 0.1166, 0.0459], ["Ga", 0.6815, 0.1563, 0.0188], ["O", 0.3263, 0.9297, 0.7329], ["O", 0.8533, 0.7986, 0.9266], ["Al", 0.2777, 0.2154, 0.7992], ["O", 0.5705, 0.0465, 0.724], ["N", 0.0419, 0.6727, 0.97], ["Al", 0.3888, 0.4583, 0.8336], ["Al", 0.4364, 0.026, 0.6692], ["Ga", 0.7322, 0.8782, 0.8462], ["O", 0.0469, 0.9126, 0.8676], ["N", 0.6464, 0.4889, 0.1015], ["O", 0.2142, 0.7348, 0.2422], ["Al", 0.6716, 0.9538, 0.2049], ["Al", 0.1927, 0.3948, 0.2637], ["O", 0.9437, 0.0798, 0.492], ["N", 0.7686, 0.2344, 0.4206], ["Al", 0.4958, 0.6455, 0.3628], ["Ga", 0.0394, 0.345, 0.696], ["O", 0.0627, 0.5073, 0.7081], ["Ga", 0.486, 0.9908, 0.0955], ["N", 0.954, 0.1654, 0.2628], ["Ga", 0.7193, 0.0842, 0.7274], ["Ga", 0.6464, 0.1937, 0.3379], ["O", 0.206, 0.4778, 0.5604], ["Al", 0.6355, 0.4417, 0.952], ["Al", 0.7524, 0.6021, 0.5728], ["Al", 0.4355, 0.2599, 0.0209], ["N", 0.2438, 0.5192, 0.8664], ["O", 0.472, 0.7835, 0.4026], ["O", 0.5328, 0.7422, 0.0577], ["N", 0.9757, 0.3428, 0.5474], ["Ga", 0.184, 0.9688, 0.803], ["O", 0.1875, 0.2831, 0.6955], ["O", 0.7077, 0.2326, 0.171], ["Al", 0.2174, 0.5373, 0.7024], ["Ga", 0.8483, 0.1051, 0.3747], ["O", 0.5269, 0.4827, 0.8625], ["Al", 0.3381, 0.7776, 0.7608], ["Ga", 0.2484, 0.0616, 0.0329], ["O", 0.9621, 0.1178, 0.0121], ["N", 0.6968, 0.6122, 0.9081], ["O", 0.4436, 0.3145, 0.1635], ["Ga", 0.8127, 0.3168, 0.5425], ["N", 0.8191, 0.9608, 0.745], ["Ga", 0.8688, 0.2899, 0.1934], ["N", 0.9627, 0.2981, 0.8286], ["O", 0.0388, 0.859, 0.5004], ["N", 0.1614, 0.0247, 0.1618], ["O", 0.7436, 0.4657, 0.5062], ["O", 0.4549, 0.562, 0.4811], ["O", 0.2522, 0.2519, 0.2585], ["N", 0.0543, 0.6373, 0.4827], ["O", 0.2159, 0.6923, 0.7002], ["Al", 0.694, 0.462, 0.3642], ["Al", 0.8801, 0.779, 0.1773], ["Al", 0.4756, 0.6015, 0.6246], ["O", 0.2453, 0.7697, 0.4948], ["Ga", 0.2505, 0.8864, 0.2151], ["N", 0.8737, 0.3893, 0.0678], ["N", 0.6434, 0.6114, 0.3138], ["O", 0.5273, 0.9331, 0.2395], ["O", 0.9655, 0.8827, 0.1105], ["O", 0.3524, 0.9034, 0.0712], ["N", 0.3032, 0.9738, 0.3324], ["O", 0.2282, 0.4618, 0.1297], ["O", 0.8397, 0.6463, 0.1113], ["Al", 0.8021, 0.5023, 0.1435], ["Al", 0.0476, 0.1962, 0.9243], ["O", 0.7321, 0.4037, 0.8376], ["Ga", 0.5997, 0.739, 0.9082], ["Al", 0.386, 0.8193, 0.5151], ["Ga", 0.4071, 0.2705, 0.3191], ["Ga", 0.2284, 0.4069, 0.9815], ["Ga", 0.1933, 0.6554, 0.9342], ["Ga", 0.2688, 0.2227, 0.5553]]}, "structure_after_r2scan": {"lattice_angstrom": [[12.049, 0.088, -0.037], [0.088, 11.301, 0.026], [-0.037, 0.026, 11.938]], "sites_fractional": [["O", 0.08, 0.3755, 0.3547], ["O", 0.4281, 0.7411, 0.6423], ["O", 0.745, 0.1543, 0.8752], ["O", 0.3834, 0.5064, 0.7013], ["Al", 0.9465, 0.7461, 0.451], ["O", 0.354, 0.161, 0.6842], ["O", 0.5003, 0.1313, 0.3435], ["Ga", 0.219, 0.1007, 0.3128], ["O", 0.1011, 0.3237, 0.9896], ["Al", 0.3905, 0.7662, 0.0017], ["Ga", 0.1843, 0.6686, 0.3834], ["Ga", 0.3311, 0.4619, 0.4634], ["Ga", 0.9728, 0.42, 0.9495], ["Al", 0.9829, 0.8355, 0.9708], ["Al", 0.8299, 0.6552, 0.9598], ["Al", 0.8064, 0.2768, 0.8136], ["N", 0.9626, 0.5904, 0.9034], ["O", 0.085, 0.9814, 0.6734], ["Al", 0.2922, 0.5991, 0.1898], ["Al", 0.9621, 0.9081, 0.7331], ["O", 0.9219, 0.736, 0.3082], ["O", 0.8143, 0.4305, 0.2736], ["O", 0.7162, 0.0373, 0.32], ["N", 0.1614, 0.1315, 0.4658], ["Al", 0.9683, 0.614, 0.747], ["Ga", 0.7461, 0.7281, 0.3526], ["O", 0.6252, 0.5881, 0.6584], ["Ga", 0.6047, 0.3435, 0.1669], ["O", 0.9995, 0.7559, 0.6932], ["O", 0.5925, 0.3528, 0.3261], ["N", 0.3707, 0.3044, 0.4648], ["Al", 0.7113, 0.541, 0.7733], ["O", 0.2983, 0.6629, 0.051], ["O", 0.4365, 0.6145, 0.2312], ["Ga", 0.0664, 0.4718, 0.4904], ["Ga", 0.0312, 0.2304, 0.4245], ["O", 0.7465, 0.8258, 0.2208], ["N", 0.1899, 0.1079, 0.8895], ["N", 0.3433, 0.315, 0.9075], ["O", 0.428, 0.9696, 0.5308], ["Al", 0.0695, 0.0105, 0.5268], ["Ga", 0.4552, 0.9679, 0.3679], ["O", 0.2428, 0.8132, 0.8831], ["O", 0.5791, 0.2875, 0.9918], ["N", 0.6323, 0.0076, 0.0615], ["O", 0.4432, 0.7508, 0.8638], ["Al", 0.122, 0.7495, 0.5864], ["O", 0.7744, 0.235, 0.6743], ["Ga", 0.5744, 0.6211, 0.1583], ["N", 0.2581, 0.5276, 0.3342], ["N", 0.8013, 0.7303, 0.4965], ["O", 0.8342, 0.5718, 0.6967], ["Ga", 0.0082, 0.0537, 0.1473], ["O", 0.394, 0.1177, 0.0494], ["Ga", 0.6793, 0.1526, 0.0126], ["O", 0.3258, 0.935, 0.7281], ["O", 0.8456, 0.8058, 0.9291], ["Al", 0.2749, 0.2153, 0.8012], ["O", 0.5705, 0.0502, 0.7119], ["N", 0.0368, 0.6791, 0.9671], ["Al", 0.384, 0.4646, 0.8446], ["Al", 0.4352, 0.0297, 0.6673], ["Ga", 0.7309, 0.8774, 0.8364], ["O", 0.0331, 0.9237, 0.8654], ["N", 0.6505, 0.4874, 0.1044], ["O", 0.2097, 0.7326, 0.239], ["Al", 0.6685, 0.956, 0.205], ["Al", 0.195, 0.3952, 0.2655], ["O", 0.9481, 0.0851, 0.4855], ["N", 0.7662, 0.2325, 0.4285], ["Al", 0.4969, 0.6457, 0.3654], ["Ga", 0.037, 0.3394, 0.697], ["O", 0.0657, 0.507, 0.7053], ["Ga", 0.4837, 0.9888, 0.0989], ["N", 0.9524, 0.1617, 0.2634], ["Ga", 0.7161, 0.0842, 0.7186], ["Ga", 0.6375, 0.1875, 0.3691], ["O", 0.2128, 0.474, 0.5628], ["Al", 0.6287, 0.4516, 0.9537], ["Al", 0.7535, 0.6048, 0.5716], ["Al", 0.4365, 0.264, 0.0224], ["N", 0.2387, 0.5251, 0.8656], ["O", 0.4702, 0.7884, 0.4105], ["O", 0.5331, 0.74, 0.0551], ["N", 0.9786, 0.3406, 0.5476], ["Ga", 0.1809, 0.9595, 0.8083], ["O", 0.1826, 0.28, 0.6979], ["O", 0.7203, 0.2267, 0.1535], ["Al", 0.2184, 0.5348, 0.7033], ["Ga", 0.8465, 0.1049, 0.3709], ["O", 0.5016, 0.5031, 0.9089], ["Al", 0.3369, 0.7799, 0.7598], ["Ga", 0.25, 0.0614, 0.0338], ["O", 0.9634, 0.1243, 0.019], ["N", 0.6965, 0.6117, 0.906], ["O", 0.4514, 0.3134, 0.1657], ["Ga", 0.8201, 0.3159, 0.5451], ["N", 0.8156, 0.9552, 0.7316], ["Ga", 0.871, 0.28, 0.1777], ["N", 0.9585, 0.2965, 0.8279], ["O", 0.0399, 0.8609, 0.4964], ["N", 0.1629, 0.026, 0.1612], ["O", 0.7465, 0.466, 0.5042], ["O", 0.457, 0.5607, 0.4848], ["O", 0.2584, 0.2509, 0.2575], ["N", 0.06, 0.6371, 0.4806], ["O", 0.2175, 0.6953, 0.6955], ["Al", 0.7006, 0.4542, 0.363], ["Al", 0.8811, 0.779, 0.1783], ["Al", 0.4793, 0.595, 0.6282], ["O", 0.2452, 0.772, 0.4935], ["Ga", 0.251, 0.8856, 0.2102], ["N", 0.8774, 0.3922, 0.0631], ["N", 0.6416, 0.6112, 0.3177], ["O", 0.5294, 0.9232, 0.2377], ["O", 0.962, 0.887, 0.111], ["O", 0.3507, 0.9014, 0.0706], ["N", 0.3097, 0.9695, 0.3254], ["O", 0.2268, 0.4625, 0.1316], ["O", 0.8402, 0.6474, 0.1078], ["Al", 0.8018, 0.5004, 0.143], ["Al", 0.0479, 0.1925, 0.9241], ["O", 0.7165, 0.3997, 0.8356], ["Ga", 0.5953, 0.7428, 0.906], ["Al", 0.3811, 0.8203, 0.5216], ["Ga", 0.4093, 0.2658, 0.3163], ["Ga", 0.2263, 0.4094, 0.9829], ["Ga", 0.1865, 0.6647, 0.9341], ["Ga", 0.2706, 0.2216, 0.5556]]}, "run_times": ["r²SCAN and HSE06 on the channel in our DFT code, 2 runs (3 to 12 atoms): 22 to 28 s each on 16 vCPUs (AMD EPYC, Intel Xeon).", "melt, quench and vibrations of the glass with PET-MAD, 6 runs (129 atoms): 1,003 to 2,839 s each on 4 vCPUs (AMD EPYC, Intel Xeon).", "r²SCAN relaxation of the glass in our DFT code, 6 runs (129 atoms): 113 to 293 s each on 16 vCPUs (AMD EPYC, Intel Xeon).", "levels of the glass in our DFT code, once with HSE06 and twice with dielectric-dependent PBE0, 6 runs (129 atoms): 234 to 451 s each on 16 vCPUs (AMD EPYC).", "melt and quench of the film with PET-MAD, 16 runs (154 atoms): 1,710 to 3,673 s each on 4 vCPUs (AMD EPYC, Intel Xeon).", "relaxation of the sheet on the film with PET-MAD and D3, 16 runs (190 atoms): 431 to 1,202 s each on 4 vCPUs (AMD EPYC, Intel Xeon).", "r²SCAN+rVV10 relaxation of the stack in our DFT code, 16 runs (190 atoms): 59 to 179 s each on 16 vCPUs (AMD EPYC, Intel Xeon)."]}